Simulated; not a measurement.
{"formula": "Li2InAsS4", "space_group": "Imma", "property": "band gap", "method": {"name": "HSE06, without phonons or spin–orbit coupling, but for the values that name the coupling", "program": "dft", "known_error": "In our tests on 150 semiconductors to which it gave 1 to 4 eV, HSE06 missed the measured gap by 0.3 eV on average, and was up to about 1 eV too narrow in ionic ones."}, "notes": ["HSE06's band edges were sought on its k-mesh, at points where the ground state's bands lie at or near their edges, and where its own levels pointed to a narrower gap. So a place that symmetry doesn't fix is usually taken from those bands, and is only rough.", "Coordinates of k are in the reciprocal axes of the conventional cell."], "values": {"band_gap_eV": 1.86, "gap_type": "indirect", "valence_top_at": "zone-boundary point k = (0, 0, 1)", "conduction_bottom_at": "Γ", "least_direct_gap_eV": 2.59, "least_direct_gap_at": "near k = (0, 0.08, 1)", "band_gap_with_spin_orbit_eV": 1.86}, "structure": {"cell": {"a": 7.42, "b": 7.487, "c": 10.528}, "sites": [["Li", "4a", 0, 0, 0], ["Li", "4c", 0.25, 0.25, 0.25], ["In", "4b", 0, 0, 0.5], ["As", "4d", 0.25, 0.25, 0.75], ["S", "8h", 0, 0.0076, 0.7505], ["S", "8i", 0.2472, 0.25, 0.5036]], "relaxed_in": "r²SCAN", "starting_structure": "a calculated one from the Alexandria database"}, "ground_state": {"method": "r²SCAN", "program": "dft", "energy_above_hull_meV_per_atom": 77, "band_gap_eV": 1.46, "magnetic_order": "none"}, "notes_on_the_results": {"notes": ["Spin–orbit coupling doesn't change the gap in r²SCAN on this structure, and so is taken not to change HSE06's."]}, "run_times": {"this_property": ["HSE06 single point with band energies (16 atoms, 4×4×4 k-mesh, bands at 3 k-points): 33 s on 16 vCPUs (Intel Xeon).", "r²SCAN+SOC single point with band energies (16 atoms, 3×3×3 k-mesh, with a search for the band edges over many further k-points): 14 s on 16 vCPUs (Intel Xeon).", "Together these used 13 vCPU-minutes.", "Of these, the runs added for a study of the band edges with spin–orbit coupling (methods run: r²SCAN+SOC) used 3.7 vCPU-minutes.", "A calculation may also rest on runs that weren't added for it."]}}